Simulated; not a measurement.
{"formula": "MnSO4", "space_group": "Pmn2_1", "property": "orbital make-up of the electronic states", "method": {"name": "r²SCAN+U (U = 1.7 eV on Mn), with Löwdin's projections of the states", "program": "our DFT code", "known_error": "In our tests on eleven compounds of Cr to Ni, VASP's U, which acts on other orbitals than our DFT code's, gave the d states 1 to 9 points more of the valence edge, in one made the lowest empty state another band's, and moved the d states' centre up by up to 0.4 eV and the anion's p down by up to 0.6 in the five where those were compared, while another choice of orbitals often changes a share by 10 to 60% of itself."}, "notes": ["Our DFT code projects the states on free atoms' orbitals, made orthogonal by Löwdin's method, and our own script averages over energy, so counts and shares are approximate.", "A shell's centre is the mean energy of the middle 80% of its filled states, over all its element's atoms, and its marks are the means around their 10% and 90% points. Its count includes its share of the bonds, so a formally empty shell has one too.", "What a shell has below the lowest energy that is counted, as in the 2s bands of N, O and F, is left out, so its count can be short.", "Energies are from the valence-band top, and states are counted down to −12 eV. A shell may have gaps between its marks, so its centre is a mean and needn't be a level. Weight in a distant band can pull a mark far out, and the centre too.", "The U lowers the filled states of the shell that it acts on and raises the empty ones, so these figures depend on its size.", "The shares of the highest filled and the lowest empty state are means over any states that are degenerate with them. Those within 0.3 eV can differ, since a flatter band nearby can outweigh that state.", "The remaining notes are on the crystal's structure and ground state.", "In our tests on oxides of divalent Mn or Ni, the gap in r²SCAN with a U was mostly too narrow, by up to 1.8 eV.", "r²SCAN+U can choose the wrong magnetic order, or give one to a crystal that really has none."], "caution": "Some of these results are doubtful; see the notes after them.", "structure": {"cell": {"a": 6.218, "b": 4.739, "c": 4.711}, "sites": [["Mn", "2a", 0, 0.099, 0], ["S", "2a", 0, 0.6669, 0.4481], ["O", "2a", 0, 0.3694, 0.3668], ["O", "2a", 0, 0.6967, 0.7582], ["O", "4b", 0.1899, 0.8155, 0.3218]], "relaxed_in": "r²SCAN+U (U = 1.7 eV on Mn)", "starting_structure": "a calculated one from the Open Quantum Materials Database"}, "values": {"filled_shells": {"Mn 3d": {"electrons_per_atom": 5.1, "centre_eV": -1.93, "lower_mark_eV": -4.5, "upper_mark_eV": -0.3}, "S 3p": {"electrons_per_atom": 1.2, "centre_eV": -7.03, "lower_mark_eV": -7.7, "upper_mark_eV": -4.1}, "O 2p": {"electrons_per_atom": 4.9, "centre_eV": -3.81, "lower_mark_eV": -7.7, "upper_mark_eV": -1.0}}, "shares_within_0.3_eV_of_the_valence_band_top_percent": {"Mn 3d": 51, "O 2p": 45, "the rest": 3}, "shares_within_0.3_eV_of_the_conduction_band_bottom_percent": {"Mn 3d": 27, "O 2p": 3, "S 3p": 1, "the rest": 70}, "shares_of_the_highest_filled_state_percent": {"Mn 3d": 50, "O 2p": 47, "the rest": 3}, "shares_of_the_lowest_empty_state_percent": {"Mn 3d": 10, "O 2p": 2, "S 3p": 1, "the rest": 88}}, "ground_state": {"method": "r²SCAN+U", "program": "our DFT code", "energy_above_hull_meV_per_atom": 11, "magnetic_order": "antiferromagnetic"}, "notes_on_the_results": {"notes": ["The rest of the states lies in shells that aren't named, such as most elements' outer s, or in no orbital, as between the atoms. At the conduction-band bottom it is so large that the named shells are a poor description. Most metals' empty p shells aren't projected on, so their neighbours' counts and shares take in part of that weight.", "The remaining notes are on the crystal's structure and ground state.", "The crystal lies 11 meV per atom above another structure of this formula, a measured one (COD 1538523) in space group Cmcm."]}, "run_times": {"this_property": ["Our DFT code, r²SCAN+U single point with density of states (24 atoms, 72 k-points, 648-point k-mesh for the density of states, spin-polarised): 67 s on 16 vCPUs (AMD EPYC)."]}}